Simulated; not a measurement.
{"formula": "BaMg2AgAu4", "space_group": "R-3m", "property": "relaxed structure and formation energy", "method": {"name": "r²SCAN", "program": "dft", "known_error": "On alloys and other crystals with few anions or none in our tests, it missed measured formation enthalpies by 0.05 eV per atom and volumes by 1.5% on average. Its competing phases and elements may have used any of our builds. Put on one zero, their energies agreed within 0.13 meV per atom in nine of ten, but about one magnetic run in fifty ended in another state."}, "notes": ["A learned potential took the relaxation's first steps, and DFT finished it. No distortion of lower symmetry was looked for, except any that an order of spins or orbitals brings, so the crystal may be unstable against one.", "The values with spin–orbit coupling rest on a further run, with no atom moved. All the others leave it out.", "The hull is built from a list of measured and predicted phases of these elements, in the same method. Most of those were relaxed by a learned potential and then loosely by DFT, which in a few left the potential's cell as it was.", "In our tests the cohesive energies of 22 transition metals missed by 0.4 eV per atom on average, and a compound carries its elements' errors in proportion.", "The states at the Fermi level are averaged over about 0.1 eV.", "A label such as Au1 counts that element's sites, in the structure's order.", "The formation energy is relative to bcc Ba, hcp Mg, fcc Ag and fcc Au.", "Our list of phases has no other structure of this formula, so none was compared."], "structure": {"cell": {"a": 4.619, "c": 29.192}, "sites": [["Ba", "3a", 0, 0, 0], ["Mg", "6c", 0, 0, 0.2273], ["Ag", "3b", 0, 0, 0.5], ["Au", "6c", 0, 0, 0.127], ["Au", "6c", 0, 0, 0.4055]], "relaxed_in": "r²SCAN", "before_relaxation": {"source": "a calculated one from the Alexandria database", "space_group": "R-3m", "cell": {"a": 4.679, "c": 29.302}, "sites": [["Ba", "3a", 0, 0, 0], ["Mg", "6c", 0, 0, 0.2258], ["Ag", "3b", 0, 0, 0.5], ["Au", "6c", 0, 0, 0.1243], ["Au", "6c", 0, 0, 0.4049]]}}, "values": {"formation_energy_eV_per_atom": -0.507, "energy_above_hull_meV_per_atom": 105, "cohesive_energy_eV_per_atom": 3.26, "band_gap_eV": 0.0, "states_at_fermi_level_per_eV_per_atom": 0.31, "unenhanced_sommerfeld_coefficient_mJ_per_K2_per_mol_of_atoms": 0.73, "density_g_per_cm3": 9.99, "volume_Å3_per_atom": 22.47, "magnetic_order": "none", "formation_energy_with_spin_orbit_eV_per_atom": -0.504, "band_gap_with_spin_orbit_eV": 0.0, "states_at_fermi_level_with_spin_orbit_per_eV_per_atom": 0.28, "dimensions_of_bonding": 3, "is_polar": false, "nearest_neighbours_Å": {"Mg–Au": 2.74, "Ag–Au": 2.76, "Ba–Au": 3.4}, "neighbours": {"Ba": "8 Au (6 at 3.40 and 2 at 3.71 Å)", "Mg": "7 Au (3 at 2.74, 3 at 2.84 and 1 at 2.93 Å) and 3 Ag at 3.20 Å", "Ag": "8 Au (2 at 2.76 and 6 at 2.91 Å) and 6 Mg at 3.20 Å", "Au1": "4 Mg (3 at 2.74 and 1 at 2.93 Å), 3 Ag at 2.91 Å, 3 Au at 3.11 Å and 1 Ba at 3.71 Å [3 more Au at 3.53 Å]", "Au2": "1 Ag at 2.76 Å, 3 Mg at 2.84 Å, 3 Au at 3.11 Å and 3 Ba at 3.40 Å"}, "lowest_mixture_of_other_formulas": [{"formula": "MgAu", "space_group": "Pm-3m", "share_of_atoms": 0.5, "formation_energy_eV_per_atom": -0.61, "structure_is_from": "the Materials Project"}, {"formula": "BaAu2", "space_group": "P6/mmm", "share_of_atoms": 0.375, "formation_energy_eV_per_atom": -0.816, "structure_is_from": "the Materials Project"}, {"formula": "Ag", "share_of_atoms": 0.125}], "energy_above_that_mixture_meV_per_atom": 105}, "notes_on_the_results": {"notes": ["No lower state came from starting with parallel spins."]}, "run_times": {"relaxation_and_ground_state": ["The learned potential PET-MAD, first guess at the structure, which DFT may not use (8 atoms): 17 s on 4 vCPUs (AMD EPYC).", "r²SCAN single point, 5 runs (8 atoms): from 15 s to 30 s (both of those: 242 k-points, spin-polarised, light settings) on 4 vCPUs (Intel Xeon), summing to 1.9 min.", "r²SCAN relaxation (8 atoms, 256 k-points, 5 steps): 6 s on 16 vCPUs (AMD EPYC).", "r²SCAN single point with band energies (8 atoms, 338 k-points, bands at 154 k-points): 27 s on 16 vCPUs (Intel Xeon).", "r²SCAN single point with density of states (8 atoms, 100 k-points, 800-point k-mesh for the density of states): 17 s on 4 vCPUs (Intel Xeon).", "r²SCAN+SOC single point with density of states (8 atoms, 100 k-points, 800-point k-mesh for the density of states): 12 s on 16 vCPUs (AMD EPYC).", "Together these used 22 vCPU-minutes."]}}